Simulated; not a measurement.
{"formula": "V3MnAl2", "space_group": "P4mm", "property": "relaxed structure and formation energy", "method": {"name": "r²SCAN", "program": "dft", "known_error": "On magnetic metals in our tests, it missed measured formation enthalpies by 0.08 eV per atom and volumes by 2% on average. Its competing phases and elements may have used any of our builds. Put on one zero, their energies agreed within 0.13 meV per atom in nine of ten, but about one magnetic run in fifty ended in another state."}, "notes": ["A learned potential took the relaxation's first steps, and DFT finished it. No distortion of lower symmetry was looked for, except any that an order of spins or orbitals brings, so the crystal may be unstable against one.", "In our tests the cohesive energies of 22 transition metals missed by 0.4 eV per atom on average, and a compound carries its elements' errors in proportion.", "The states at the Fermi level are averaged over about 0.1 eV.", "A label such as V1 counts that element's sites, in the structure's order.", "The formation energy is relative to bcc V, antiferromagnetic δ-Mn (lower in r²SCAN than its usual form) and fcc Al.", "Our list of phases has no other structure of this formula, so none was compared.", "r²SCAN can give a metal moments that are too large, or that the real one lacks, and can choose the wrong order.", "r²SCAN's large moments on V made several metals' volumes over 5% too large in our tests."], "structure": {"cell": {"a": 3.161, "c": 8.567}, "sites": [["V", "1a", 0, 0, 0], ["V", "1a", 0, 0, 0.3619], ["V", "1b", 0.5, 0.5, 0.5028], ["Mn", "1b", 0.5, 0.5, 0.8541], ["Al", "1a", 0, 0, 0.6775], ["Al", "1b", 0.5, 0.5, 0.1833]], "relaxed_in": "r²SCAN", "before_relaxation": {"source": "a guess, made by putting other elements into another crystal's structure, and relaxing or resizing it with learned potentials", "space_group": "P4mm", "cell": {"a": 3.107, "c": 8.712}, "sites": [["V", "1a", 0, 0, 0], ["V", "1a", 0, 0, 0.3665], ["V", "1b", 0.5, 0.5, 0.4988], ["Mn", "1b", 0.5, 0.5, 0.8612], ["Al", "1a", 0, 0, 0.6826], ["Al", "1b", 0.5, 0.5, 0.1859]]}}, "values": {"formation_energy_eV_per_atom": -0.293, "energy_above_hull_meV_per_atom": 36, "cohesive_energy_eV_per_atom": 4.36, "band_gap_eV": 0.0, "states_at_fermi_level_per_eV_per_atom": 0.37, "unenhanced_sommerfeld_coefficient_mJ_per_K2_per_mol_of_atoms": 0.88, "density_g_per_cm3": 5.08, "volume_Å3_per_atom": 14.26, "magnetic_order": "ferrimagnetic", "kind_of_order_is_decided_in_this_method": true, "net_moment_μB_per_formula_unit": 0.46, "dimensions_of_bonding": 3, "is_polar": true, "nearest_neighbours_Å": {"V–V": 2.54, "V–Mn": 2.56, "V–Al": 2.69}, "neighbours": {"V1": "4 Mn at 2.56 Å, 5 Al (4 at 2.73 and 1 at 2.76 Å) and 5 V (1 at 3.10 and 4 at 3.16 Å)", "V2": "9 V (4 at 2.54, 1 at 3.10 and 4 at 3.16 Å) and 5 Al (1 at 2.70 and 4 at 2.71 Å)", "V3": "8 V (4 at 2.54 and 4 at 3.16 Å), 5 Al (4 at 2.69 and 1 at 2.74 Å) and 1 Mn at 3.01 Å", "Mn": "5 V (4 at 2.56 and 1 at 3.01 Å) and 5 Al (4 at 2.70 and 1 at 2.82 Å)", "Al1": "6 V (4 at 2.69, 1 at 2.70 and 1 at 2.76 Å), 4 Mn at 2.70 Å and 4 Al at 3.16 Å", "Al2": "9 V (4 at 2.71, 4 at 2.73 and 1 at 2.74 Å), 1 Mn at 2.82 Å and 4 Al at 3.16 Å"}, "shortest_distances_of_other_pairs_Å": {"Mn–Mn": 3.16}, "lowest_mixture_of_other_formulas": [{"formula": "VAl", "space_group": "P2_1/m", "share_of_atoms": 0.333, "formation_energy_eV_per_atom": -0.351, "structure_is_from": "OQMD"}, {"formula": "V3Al", "space_group": "Fm-3m", "share_of_atoms": 0.333, "formation_energy_eV_per_atom": -0.278, "structure_is_from": "our own calculations"}, {"formula": "Mn2VAl", "space_group": "Fm-3m", "share_of_atoms": 0.333, "formation_energy_eV_per_atom": -0.359, "structure_is_from": "the Materials Project"}], "energy_above_that_mixture_meV_per_atom": 36}, "notes_on_the_results": {"notes": ["The hull is built from a list of measured and predicted phases of these elements, in the same method. Most of those were relaxed by a learned potential and then loosely by DFT, which in a few left the potential's cell as it was. Where a further search of such a phase's structure and magnetic order ended lower and lowers the hull, that result counts.", "The relaxed crystal is itself among the listed phases, one built by analogy with a form of Cr₃MnAl₂."]}, "run_times": {"relaxation_and_ground_state": ["The learned potential PET-OMat, first guess at the structure, which DFT may not use (6 atoms): 8 s on 4 vCPUs (AMD EPYC).", "r²SCAN single point (6 atoms, 128 k-points, spin-polarised): 25 s on 4 vCPUs (AMD EPYC).", "r²SCAN relaxation (6 atoms, 432 k-points, spin-polarised, 8 steps): 35 s on 4 vCPUs (AMD EPYC).", "r²SCAN relaxation, 2 runs (12 atoms, spin-polarised): 18 s (288 k-points, 6 steps) and 42 s (243 k-points, 10 steps) on 16 vCPUs (AMD EPYC).", "r²SCAN single point, 24 runs (spin-polarised): from 13 s (6 atoms, 486 k-points, light settings) to 42 s (12 atoms, 324 k-points, light settings) on 4 vCPUs (AMD EPYC), summing to 9.3 min.", "r²SCAN single point, 13 runs (12 atoms, spin-polarised): from 11 s (294 k-points, light settings) to 25 s (400 k-points, light settings) on 16 vCPUs (AMD EPYC), summing to 3.9 min.", "r²SCAN single point with band energies (6 atoms, 968 k-points, bands at 247 k-points, spin-polarised): 14 s on 16 vCPUs (AMD EPYC).", "Together these used 2.1 vCPU-hours."]}}